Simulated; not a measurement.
{"material": "amorphous Ge₂₀Te₆₅S₁₅", "family": "selector and phase-change alloys", "design": {"base": "Te", "second": "Ge", "second_percent": 20, "third": "S", "third_percent": 15, "fourth": null, "fourth_percent": 0}, "nominal_atomic_percent": {"Ge": 20.0, "S": 15.0, "Te": 65.0}, "method": "One cell of this glass, which learned potentials quenched from the melt and DFT then relaxed. One cell's values scatter about the glass's. The melts were cooled under a load, which was chosen to bring six trial glasses near their measured densities. So fast a quench leaves more disorder than a real glass has, and the composition may really crystallise or unmix. VASP then calculated the cells in r²SCAN+rVV10 at one k-point, without spin. A cell counts as relaxed if no force is over 0.15 eV/Å. A learned potential proposes how the ions follow a strain or a field, and directions in which it slides are pinned. That can leave one cell's modulus a fifth too high. The moduli are Voigt's averages, an upper bound. Neighbours are counted within 0.4 Å of the sum of their covalent radii but not across four-membered rings, and their means are over the atoms. The mean bond length averages each kind of bond's median. The formation energy is from the elements' crystals and molecules, whose runs had their own cutoff and k-meshes, with no correction. The electrons' responses are plain r²SCAN's. The spectrum is of independent electrons on a finer mesh, with the empty bands raised by HSE06's shift. Tauc's line is fitted where α is 100,000 to 400,000 per cm. The index is at 1550 nm, from that spectrum alone. The index leaves out the defects' absorption, below the Tauc gap or under 0.25 eV in r²SCAN. A nearly gapless cell's index can be a fifth from the others'.", "check_against_measurements": {"summary": "Against measurements on chalcogenide films and glasses, this method's mean error, and its root-mean-square error in a change, were: density 3% low and 4% (32 cases, and 1 with no value); Young's modulus 14% low and 20% (32 cases); index 7% high and 11% (18 cases); dielectric constant κ 4% high and 24% (8 cases, and 2 with no value); Tauc gap 22% low and 29% (27 cases). Over amorphous materials of all sorts, they were 1% high and 2% for 50 bond lengths, and 1% high and 13% for 53 coordination numbers. Between like materials the Tauc gap did no better than predicting no change. There were too few cases to judge dielectric constant κ. No formation energy or thermal conductivity was compared.", "properties": {"density": {"bar": "met", "least_change_taken_as_resolved": "10%"}, "Young's modulus": {"bar": "missed, with an error in a change of 20%, against a bar of 13% and 44% for predicting no change", "least_change_taken_as_resolved": "22%"}, "refractive index": {"bar": "missed, with an error in a change of 11%, against a bar of 3.5% and 22% for predicting no change", "least_change_taken_as_resolved": "13%"}, "mean bond length": {"bar": "missed, with an error in a change of 2.7% among films, against a bar of 2% and 22% for predicting no change", "least_change_taken_as_resolved": "4%"}, "mean coordination number": {"bar": "missed, with an error in a change of 13% (15% among films), against a bar of 10% and 69% for predicting no change", "least_change_taken_as_resolved": "17%"}}, "failed": {"Tauc gap, between like materials": "an error in a change of 29%, against a bar of 9% and 24% for predicting no change"}}, "atoms_in_the_cell": {"Ge": 20, "S": 15, "Te": 65}, "density_g_per_cm3": 5.005, "youngs_modulus_gpa": 20.353, "mean_coordination": 2.56, "mean_bond_length_angstrom": 2.621, "formation_energy_ev_per_atom": 0.01, "refractive_index": 3.966, "tauc_gap_ev": 0.816, "bulk_modulus_gpa": 15.86, "shear_modulus_gpa": 7.912, "hse06_gap_between_levels_at_gamma_ev": 0.315, "failures": ["It gave no response to a field. Its gap in r²SCAN is under 0.25 eV, which is too narrow for a finite field."], "structure_from_the_learned_potential": {"cubic_cell_side_angstrom": 14.862, "positions_angstrom": {"Ge": [[7.104, 4.639, 9.141], [14.418, 13.058, 13.001], [12.645, 13.768, 9.631], [13.707, 1.989, 7.572], [1.631, 3.387, 3.157], [6.879, 8.722, 0.312], [9.33, 10.744, 0.635], [7.996, 6.423, 12.56], [10.572, 1.905, 14.76], [9.845, 12.103, 8.38], [0.101, 0.285, 4.598], [11.446, 8.813, 12.713], [5.073, 3.761, 2.727], [5.132, 2.064, 7.695], [12.524, 11.603, 5.612], [6.121, 0.941, 4.502], [14.468, 7.958, 6.376], [12.717, 9.924, 8.974], [8.146, 10.762, 3.464], [6.661, 8.807, 5.466]], "S": [[8.153, 10.45, 5.769], [12.49, 8.403, 7.335], [3.44, 2.221, 2.443], [0.508, 0.704, 6.758], [10.499, 12.623, 6.344], [4.347, 1.514, 5.684], [10.399, 13.914, 9.585], [10.549, 10.23, 9.386], [9.049, 8.488, 0.709], [13.055, 12.42, 11.363], [5.53, 4.265, 7.576], [6.926, 2.676, 3.306], [6.384, 7.903, 13.18], [14.692, 2.045, 3.21], [9.849, 7.59, 11.711]], "Te": [[5.163, 7.596, 2.017], [7.174, 11.136, 11.235], [3.764, 10.892, 14.2], [2.472, 10.088, 1.734], [9.031, 2.904, 8.988], [4.512, 1.822, 13.458], [10.082, 7.462, 5.608], [8.091, 6.962, 8.611], [8.263, 13.483, 2.998], [3.825, 8.282, 10.791], [10.99, 4.42, 5.85], [8.084, 14.695, 5.777], [10.793, 14.378, 13.794], [4.858, 9.87, 3.935], [2.618, 7.66, 13.227], [3.006, 8.676, 6.104], [1.149, 5.084, 1.261], [6.461, 11.286, 0.261], [5.794, 4.818, 11.387], [8.642, 5.253, 0.123], [8.245, 0.033, 12.16], [8.546, 2.777, 13.355], [13.835, 6.044, 4.584], [0.336, 9.908, 4.819], [7.165, 0.665, 8.475], [12.917, 13.725, 3.965], [0.721, 7.437, 2.799], [7.308, 11.556, 8.505], [0.411, 11.935, 1.49], [3.034, 10.771, 9.957], [13.614, 8.791, 11.127], [13.109, 4.652, 10.263], [2.512, 12.381, 6.193], [10.719, 5.354, 8.899], [1.824, 3.554, 12.185], [5.482, 13.88, 2.878], [4.336, 5.61, 4.449], [1.333, 7.633, 8.265], [4.747, 12.416, 11.55], [1.72, 14.179, 12.061], [2.157, 4.319, 5.529], [3.279, 4.348, 10.004], [11.183, 4.371, 2.909], [6.208, 14.469, 13.944], [2.412, 0.425, 14.522], [10.47, 1.745, 2.492], [11.831, 8.182, 3.554], [12.856, 3.102, 14.251], [3.858, 13.633, 8.264], [7.834, 6.883, 4.112], [5.483, 8.032, 7.648], [2.299, 13.841, 3.899], [13.465, 1.284, 10.086], [3.115, 1.392, 9.173], [13.955, 12.078, 7.98], [10.869, 10.885, 2.862], [11.418, 5.317, 13.4], [5.645, 5.034, 0.478], [13.447, 14.464, 0.11], [11.468, 1.691, 6.304], [0.574, 6.008, 12.452], [10.71, 11.204, 13.331], [12.626, 7.501, 14.646], [14.82, 10.668, 13.914], [14.667, 4.407, 8.007]]}}, "structure_relaxed_by_dft": {"cubic_cell_side_angstrom": 15.026, "positions_angstrom": {"Ge": [[7.106, 4.926, 9.225], [14.465, 13.234, 13.325], [13.114, 13.92, 9.814], [14.003, 2.049, 7.635], [1.706, 3.331, 3.188], [6.864, 8.763, 0.348], [9.296, 10.776, 0.702], [7.996, 6.503, 12.707], [10.579, 1.89, 14.895], [10.21, 12.366, 8.427], [0.24, 0.308, 4.562], [11.455, 8.892, 12.836], [5.144, 3.793, 2.809], [5.387, 2.149, 7.734], [12.973, 11.74, 5.736], [6.381, 0.98, 4.503], [14.484, 8.058, 6.546], [12.853, 10.088, 9.16], [8.225, 10.88, 3.465], [6.536, 8.901, 5.445]], "S": [[7.949, 10.608, 5.741], [12.499, 8.798, 7.337], [3.56, 2.225, 2.45], [0.774, 1.135, 6.571], [10.717, 12.151, 6.292], [4.624, 1.536, 5.73], [10.979, 14.313, 9.272], [10.73, 10.604, 9.694], [9.014, 8.496, 0.867], [13.062, 12.68, 11.659], [5.653, 4.393, 7.585], [7.083, 2.786, 3.338], [6.479, 8.12, 13.276], [15.021, 1.894, 2.989], [9.944, 7.538, 11.869]], "Te": [[5.062, 7.55, 1.907], [7.172, 11.01, 10.888], [3.754, 10.888, 14.327], [2.397, 10.235, 1.703], [9.298, 3.453, 9.066], [4.572, 1.687, 13.566], [10.094, 7.669, 5.597], [7.883, 7.395, 8.905], [8.464, 13.593, 3.04], [3.589, 8.191, 10.943], [11.035, 4.385, 5.626], [8.413, 14.9, 5.746], [10.806, 14.518, 13.962], [4.631, 9.845, 3.936], [2.456, 7.631, 13.413], [2.882, 8.592, 6.132], [1.041, 5.084, 1.359], [6.365, 11.34, 0.401], [5.811, 4.773, 11.493], [8.716, 5.246, 0.072], [8.371, 0.008, 12.205], [8.537, 2.795, 13.481], [13.888, 6.124, 4.729], [0.566, 9.954, 5.085], [7.641, 1.021, 8.432], [13.003, 14.134, 4.437], [0.619, 7.395, 2.86], [7.576, 12.463, 8.537], [0.313, 12.104, 1.633], [2.81, 10.703, 10.218], [13.647, 8.865, 11.293], [12.95, 4.755, 10.197], [2.475, 12.659, 6.434], [10.88, 5.853, 8.779], [1.904, 3.487, 12.303], [5.696, 14.057, 2.925], [4.154, 5.707, 4.362], [1.149, 7.766, 8.47], [4.802, 12.231, 11.581], [1.7, 14.18, 12.428], [2.219, 4.146, 5.594], [3.324, 4.255, 10.086], [11.725, 4.177, 2.915], [6.244, 14.427, 13.834], [2.54, 0.352, 14.809], [10.515, 1.711, 2.466], [11.895, 8.32, 3.581], [12.896, 3.101, 14.508], [4.296, 13.722, 8.177], [7.777, 6.807, 4.432], [5.5, 8.478, 7.844], [2.325, 13.851, 3.944], [14.399, 1.07, 10.057], [3.529, 1.219, 9.299], [14.289, 12.14, 8.202], [10.969, 10.977, 2.894], [11.463, 5.355, 13.611], [5.668, 5.01, 0.498], [13.428, 14.639, 0.243], [11.608, 1.798, 6.617], [0.508, 5.86, 12.582], [10.435, 11.17, 13.387], [12.707, 7.614, 14.765], [14.738, 10.811, 14.252], [14.814, 4.494, 8.164]]}}, "run_times": ["melt and quench on a learned NEP in LAMMPS, and an anneal on PET-MAD-S 1.6, 6 runs (100 atoms): 963 to 1,015 s each on 4 vCPUs (AMD EPYC).", "r²SCAN+rVV10 relaxation in VASP, 6 runs (100 atoms): 1,157 to 4,072 s each on 16 vCPUs (AMD EPYC, Intel Xeon).", "r²SCAN response to a field in VASP, with no result, 3 runs: 129 to 3,752 s each on 16 vCPUs (AMD EPYC, Intel Xeon).", "r²SCAN+rVV10 elastic constants in VASP, 6 runs (100 atoms): 997 to 2,035 s each on 16 vCPUs (AMD EPYC, Intel Xeon).", "HSE06 levels in VASP, 4 runs (100 atoms): 217 to 292 s each on 16 vCPUs (AMD EPYC).", "r²SCAN optical spectrum in VASP, 4 runs (100 atoms): 464 to 904 s each on 16 vCPUs (AMD EPYC, Intel Xeon).", "r²SCAN response to a field in VASP (100 atoms): 1,369 s on 16 vCPUs (Intel Xeon).", "r²SCAN+rVV10 force constants in VASP (100 atoms): 1,080 s on 16 vCPUs (AMD EPYC)."]}